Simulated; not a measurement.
{"formula": "Y2Ni4AuGe3", "space_group": "P-4m2", "property": "electric field gradients and quadrupole couplings", "method": {"name": "r²SCAN", "program": "our DFT code", "known_error": "These runs use's own PAW data, which differ from the ground state's."}, "notes": ["The gradients are for atoms at rest. Vzz is the tensor's principal value of largest size. A coupling is the size of eQVzz/h, for the isotope's tabulated quadrupole moment Q (Stone, IAEA, INDC(NDS)-0833, 2021). A site's number counts its element's sites in the structure's order.", "Spin–orbit coupling is left out, which can move the gradients at and beside Au. In our tests it moved some heavy elements' by next to nothing, and Bi's in Bi₂Se₃ by over half."], "caution": "Some of these results are doubtful; see the notes after them.", "values": {"sites": {"Y": {"Vzz_1e21_V_per_m2": 1.66, "asymmetry": 0.67}, "Ni1": {"Vzz_1e21_V_per_m2": -0.13, "asymmetry": 0.0, "isotope": "61Ni", "quadrupole_coupling_size_MHz": 0.524, "highest_NQR_line_MHz": 0.262}, "Ni2": {"Vzz_1e21_V_per_m2": 0.58, "asymmetry": 0.0, "isotope": "61Ni", "quadrupole_coupling_size_MHz": 2.27, "highest_NQR_line_MHz": 1.13}, "Ni3": {"Vzz_1e21_V_per_m2": 0.45, "asymmetry": 0.59, "isotope": "61Ni", "quadrupole_coupling_size_MHz": 1.77, "highest_NQR_line_MHz": 0.935}, "Au": {"Vzz_1e21_V_per_m2": 0.29, "asymmetry": 0.0, "Vzz_axis": "along c", "isotope": "197Au", "quadrupole_coupling_size_MHz": 3.84, "highest_NQR_line_MHz": 1.92}, "Ge1": {"Vzz_1e21_V_per_m2": -5.59, "asymmetry": 0.0, "isotope": "73Ge", "quadrupole_coupling_size_MHz": 26.5, "highest_NQR_line_MHz": 4.42}, "Ge2": {"Vzz_1e21_V_per_m2": -1.32, "asymmetry": 0.55, "isotope": "73Ge", "quadrupole_coupling_size_MHz": 6.25, "highest_NQR_line_MHz": 1.01}}}, "structure": {"cell": {"a": 4.065, "c": 9.823}, "sites": [["Y", "2g", 0, 0.5, 0.2461], ["Ni", "1a", 0, 0, 0], ["Ni", "1b", 0.5, 0.5, 0], ["Ni", "2g", 0, 0.5, 0.6438], ["Au", "1c", 0.5, 0.5, 0.5], ["Ge", "1d", 0, 0, 0.5], ["Ge", "2g", 0, 0.5, 0.8761]], "relaxed_in": "r²SCAN", "starting_structure": "a calculated one from the Alexandria database"}, "ground_state": {"method": "r²SCAN", "program": "our DFT code", "energy_above_hull_meV_per_atom": 79, "magnetic_order": "none"}, "notes_on_the_results": {"notes": ["By Löwdin's projections in our DFT code, Au's d orbitals hold 9.60 electrons, and dxy + dx²−y² − (dxz + dyz)/2 − dz² is 0.00, with z along the axis of Vzz. These counts move charge from anions to cations, so they compare only between sites with like neighbours, and to about 0.03 electron. A positive imbalance makes Vzz more positive, but uneven p orbitals, which aren't counted, often outweigh it.", "The gradient at Au is less sure than the known error says. Those of linear gold(I) were 11 to 38% too small, and those of square-planar gold(III) up to 1.9 mm/s off, most of all where the measured one is near zero.", "The gradient at Ni1, Ni2 and Ni3 is less sure than the known error says. In our repeats of gradients over 0.3 × 10²¹ V/m² that passed our other checks, our DFT code's and VASP's sizes differed by over a quarter at 17 of 48 sites of Ni, against 4% of the sites of most other elements.", "At Y, Ni1, Ni2, Ni3, Ge1 and Ge2, a coarser mesh of k-points may change the gradient by up to a quarter, or by 0.04 × 10²¹ V/m² where it is small."]}, "run_times": {"this_property": ["Our DFT code, r²SCAN single point with electric field gradients (10 atoms, 2,352 k-points): 3.4 min on 4 vCPUs (Intel Xeon).", "Our DFT code, r²SCAN single point with electric field gradients on a coarser k-mesh as a check (10 atoms, 1,152 k-points): 67 s on 4 vCPUs (Intel Xeon).", "Our DFT code, r²SCAN single point (10 atoms, 576 k-points): 1.8 min on 4 vCPUs (Intel Xeon).", "Together these used 25 vCPU-minutes."]}}